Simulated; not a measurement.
{"material": "amorphous P₂O₅ on 4H-SiC", "family": "amorphous insulators on GaN and silicon carbide", "design": {"channel": "4H-SiC", "host": "P", "guest": null, "share": 0.3, "nitrogen": 0}, "what": "one cell of amorphous P₂O₅", "formula": "O80P32", "method": "Quenched from the melt with the learned potential PET-MAD, which also gave the vibrations, and relaxed with its cell in r²SCAN (our DFT code). The gap with vibrations is from one snapshot, so its difference from the gap at rest is noisy. A gap is at Γ. It passes over one filled level for every 20 anions, and up to as many empty ones that are spread over fewer than ten atoms. The optical permittivity is from r²SCAN in VASP.", "check_against_measurements": {"summary": "Barriers for holes were compared with 18 photoemission values from three groups, mostly of simple oxides on GaN. A change of insulator within one group's values was 0.63 eV off, against 1.03 eV for predicting no change, but among the metal oxides alone it was hardly better than predicting no change. Barriers for electrons failed the same check (1.6 eV off, no better than no change), and oxynitrides, the interface's own dipole and the other properties are unchecked.", "properties": {"barrier for holes": {"bar": "missed, with an error in a change of 0.63 eV, where 0.5 was allowed and predicting no change gives 1.03", "least_change_taken_as_resolved": "0.65 eV"}}, "failed": {"barrier for electrons": "an error in a change of 1.63 eV, against a bar of 0.50 and 1.60 for predicting no change"}}, "known_limit": "Against 12 measured cases on GaN and SiC, ten of this method's conduction edges were within about 0.8 eV, as often high as low. MgO's was about 3 eV too low, and that of an oxide of Al and Ti 1.5 eV too high. So a change in the barrier for electrons between insulators was no better than predicting none.", "caveats": ["By our own rule, a cell is partly crystallised if its cations' strongest Bragg peak is over half a perfect crystal's. Glassy ones have 0.15 to 0.4 of it, and some lie between.", "The hybrid's gaps of these glasses can miss those of real films by about 2 eV either way. Silica's is 9.9 eV against a measured 8.9 (Afanas'ev and Stesmans, 2000), and MgO's barriers on GaN are 2.3 eV for holes and 0.1 for electrons, against a measured 1.2 and 2.8 (Supardan and colleagues, 2019)."], "quench_ps": 13.8, "partly_crystallised": false, "density_g_cm3": 1.619, "optical_permittivity_zz": 1.817, "gap_ev": {"r2scan": 5.08, "hse06": 6.191, "dielectric_dependent_pbe0": 10.195, "dielectric_dependent_pbe0_with_vibrations": 9.338}, "cations": {"P": {"anions_around": 4.0, "median_bond_angstrom": 1.591}}, "largest_force_left_ev_angstrom": 0.149, "structure_from_learned_potential": {"lattice_angstrom": [[13.556, 0.0, 0.0], [0.0, 13.556, 0.0], [0.0, 0.0, 13.556]], "sites_fractional": [["O", 0.9758, 0.5609, 0.9295], ["O", 0.8108, 0.0668, 0.3776], ["O", 0.501, 0.9398, 0.7377], ["P", 0.1665, 0.4378, 0.7535], ["P", 0.3122, 0.2878, 0.8474], ["O", 0.1836, 0.5263, 0.1868], ["O", 0.7553, 0.3215, 0.7378], ["P", 0.0362, 0.5831, 0.8446], ["P", 0.6471, 0.0063, 0.1464], ["O", 0.4588, 0.9149, 0.5548], ["P", 0.0287, 0.2515, 0.2862], ["O", 0.5903, 0.915, 0.2506], ["O", 0.3897, 0.3165, 0.9136], ["P", 0.7868, 0.6651, 0.3783], ["P", 0.0896, 0.7157, 0.0756], ["P", 0.9961, 0.1878, 0.5685], ["O", 0.0858, 0.3823, 0.7105], ["O", 0.0607, 0.5747, 0.3271], ["P", 0.252, 0.3887, 0.443], ["O", 0.298, 0.7767, 0.1416], ["O", 0.4301, 0.7493, 0.7088], ["O", 0.4668, 0.9508, 0.9155], ["O", 0.9239, 0.8111, 0.8516], ["P", 0.458, 0.6605, 0.655], ["O", 0.5729, 0.961, 0.0641], ["O", 0.5994, 0.0643, 0.8452], ["O", 0.4006, 0.9097, 0.0809], ["P", 0.1201, 0.5969, 0.2398], ["O", 0.7537, 0.1413, 0.7171], ["O", 0.1937, 0.0261, 0.9102], ["O", 0.2979, 0.2997, 0.4842], ["O", 0.7397, 0.8882, 0.3714], ["O", 0.9416, 0.1193, 0.4918], ["O", 0.6047, 0.8517, 0.6012], ["O", 0.2821, 0.4862, 0.5082], ["O", 0.3594, 0.6057, 0.6143], ["P", 0.545, 0.9552, 0.6316], ["O", 0.2295, 0.5032, 0.683], ["O", 0.7078, 0.6848, 0.4486], ["O", 0.0739, 0.6977, 0.8428], ["O", 0.8047, 0.696, 0.2775], ["P", 0.8687, 0.1366, 0.744], ["O", 0.2403, 0.2036, 0.891], ["O", 0.2437, 0.8786, 0.9969], ["O", 0.0933, 0.8748, 0.8919], ["O", 0.3421, 0.2413, 0.7431], ["O", 0.9064, 0.0385, 0.761], ["P", 0.0251, 0.3767, 0.4555], ["O", 0.2263, 0.8824, 0.2806], ["O", 0.0753, 0.1435, 0.8221], ["O", 0.7015, 0.2362, 0.8702], ["O", 0.118, 0.8111, 0.1398], ["O", 0.978, 0.296, 0.5219], ["O", 0.1694, 0.6789, 0.0138], ["O", 0.2411, 0.3771, 0.8196], ["P", 0.0215, 0.7856, 0.8958], ["P", 0.756, 0.9887, 0.4404], ["O", 0.9871, 0.0058, 0.3467], ["P", 0.8699, 0.5811, 0.7157], ["O", 0.4323, 0.091, 0.0387], ["O", 0.3954, 0.4198, 0.651], ["P", 0.3377, 0.8182, 0.0417], ["O", 0.8813, 0.2166, 0.8297], ["O", 0.1875, 0.6969, 0.2648], ["O", 0.7768, 0.8591, 0.7433], ["O", 0.788, 0.4465, 0.5027], ["O", 0.9873, 0.5786, 0.7392], ["O", 0.1337, 0.5221, 0.8314], ["O", 0.3843, 0.0974, 0.6213], ["O", 0.5584, 0.8402, 0.4134], ["P", 0.3282, 0.494, 0.6142], ["P", 0.5057, 0.0171, 0.8276], ["P", 0.6267, 0.9128, 0.3529], ["P", 0.3502, 0.1273, 0.7172], ["O", 0.8329, 0.6832, 0.7496], ["O", 0.2415, 0.0907, 0.7451], ["P", 0.8677, 0.5168, 0.5067], ["O", 0.9944, 0.3607, 0.3488], ["O", 0.744, 0.9622, 0.1346], ["P", 0.8662, 0.8012, 0.7323], ["O", 0.7872, 0.9702, 0.5403], ["P", 0.2076, 0.9108, 0.8918], ["O", 0.6387, 0.0121, 0.4139], ["O", 0.3873, 0.7519, 0.9753], ["O", 0.0968, 0.1642, 0.5934], ["P", 0.5229, 0.8219, 0.5236], ["O", 0.5829, 0.2303, 0.712], ["O", 0.0026, 0.7618, 0.0074], ["P", 0.4667, 0.9907, 0.0287], ["O", 0.8172, 0.4976, 0.7548], ["O", 0.9768, 0.474, 0.4959], ["O", 0.8791, 0.588, 0.5981], ["O", 0.8715, 0.5963, 0.4189], ["O", 0.9164, 0.1955, 0.6521], ["O", 0.1084, 0.2144, 0.3499], ["O", 0.1328, 0.3902, 0.4796], ["P", 0.6811, 0.229, 0.7526], ["O", 0.4809, 0.7212, 0.526], ["O", 0.4133, 0.0866, 0.8084], ["O", 0.0213, 0.2706, 0.1809], ["P", 0.2077, 0.7993, 0.217], ["P", 0.1773, 0.1192, 0.8386], ["P", 0.9306, 0.0902, 0.3783], ["O", 0.2572, 0.4127, 0.3372], ["O", 0.5418, 0.5946, 0.664], ["O", 0.5958, 0.0461, 0.6112], ["O", 0.9472, 0.8023, 0.6612], ["O", 0.9267, 0.1888, 0.3202], ["O", 0.043, 0.6473, 0.1539], ["O", 0.614, 0.0999, 0.1865], ["O", 0.2631, 0.8816, 0.8058], ["P", 0.8012, 0.3075, 0.8512]]}, "structure_after_r2scan": {"lattice_angstrom": [[13.414, 0.778, -0.818], [0.778, 12.782, 0.624], [-0.818, 0.624, 13.719]], "sites_fractional": [["O", 0.0717, 0.5252, 0.9057], ["O", 0.7955, 0.0839, 0.3644], ["O", 0.5235, 0.9227, 0.7316], ["P", 0.218, 0.4606, 0.722], ["P", 0.3379, 0.282, 0.8477], ["O", 0.2366, 0.494, 0.2932], ["O", 0.7092, 0.352, 0.7803], ["P", 0.0783, 0.5891, 0.8153], ["P", 0.6661, 0.0021, 0.148], ["O", 0.4718, 0.9179, 0.5486], ["P", 0.9637, 0.3113, 0.2987], ["O", 0.588, 0.9425, 0.2433], ["O", 0.4246, 0.2809, 0.9192], ["P", 0.6391, 0.6356, 0.431], ["P", 0.1397, 0.684, 0.0689], ["P", 0.9669, 0.1818, 0.581], ["O", 0.1439, 0.4072, 0.6676], ["O", 0.0891, 0.626, 0.3363], ["P", 0.1863, 0.3887, 0.4483], ["O", 0.3481, 0.7393, 0.1362], ["O", 0.5368, 0.5865, 0.6614], ["O", 0.5052, 0.913, 0.9075], ["O", 0.9276, 0.8277, 0.861], ["P", 0.4937, 0.6132, 0.56], ["O", 0.6084, 0.9413, 0.0625], ["O", 0.6184, 0.0431, 0.8458], ["O", 0.46, 0.8502, 0.0679], ["P", 0.1626, 0.6034, 0.2704], ["O", 0.7379, 0.1694, 0.7261], ["O", 0.2008, 0.0304, 0.8965], ["O", 0.2248, 0.2857, 0.4975], ["O", 0.7322, 0.9018, 0.3932], ["O", 0.8955, 0.1773, 0.4815], ["O", 0.6296, 0.8536, 0.6023], ["O", 0.2459, 0.4833, 0.4852], ["O", 0.3841, 0.5832, 0.5279], ["P", 0.5543, 0.9572, 0.6261], ["O", 0.3014, 0.5034, 0.662], ["O", 0.6442, 0.7271, 0.4995], ["O", 0.0855, 0.7128, 0.8285], ["O", 0.6167, 0.6627, 0.326], ["P", 0.8571, 0.1525, 0.7549], ["O", 0.2555, 0.2097, 0.8806], ["O", 0.2805, 0.8678, 0.9906], ["O", 0.1041, 0.878, 0.9073], ["O", 0.349, 0.2495, 0.7394], ["O", 0.9049, 0.0456, 0.7841], ["P", 0.9748, 0.3976, 0.4813], ["O", 0.2765, 0.8715, 0.2498], ["O", 0.081, 0.184, 0.7989], ["O", 0.7115, 0.2148, 0.8954], ["O", 0.162, 0.7869, 0.1226], ["O", 0.9957, 0.3024, 0.5597], ["O", 0.2169, 0.643, 0.0127], ["O", 0.2775, 0.3987, 0.8192], ["P", 0.0355, 0.7896, 0.895], ["P", 0.7444, 0.0157, 0.4393], ["O", 0.9886, 0.0356, 0.3868], ["P", 0.8724, 0.5836, 0.7458], ["O", 0.4281, 0.0482, 0.014], ["O", 0.4182, 0.3815, 0.5702], ["P", 0.3774, 0.7804, 0.0313], ["O", 0.8771, 0.237, 0.8296], ["O", 0.253, 0.6735, 0.2658], ["O", 0.7494, 0.875, 0.7704], ["O", 0.7744, 0.4084, 0.5925], ["O", 0.989, 0.5946, 0.7293], ["O", 0.1749, 0.5681, 0.7612], ["O", 0.373, 0.1111, 0.6125], ["O", 0.5446, 0.8748, 0.4043], ["P", 0.3448, 0.4737, 0.5628], ["P", 0.5293, 0.9937, 0.8212], ["P", 0.6171, 0.9391, 0.3506], ["P", 0.3522, 0.132, 0.7093], ["O", 0.8332, 0.6869, 0.7857], ["O", 0.2441, 0.1056, 0.7351], ["P", 0.8096, 0.5062, 0.5606], ["O", 0.9087, 0.3843, 0.3871], ["O", 0.7656, 0.9437, 0.1787], ["P", 0.8429, 0.8163, 0.7524], ["O", 0.7809, 0.0117, 0.5422], ["P", 0.216, 0.9084, 0.8876], ["O", 0.6237, 0.0481, 0.3971], ["O", 0.4056, 0.7024, 0.9675], ["O", 0.0537, 0.1032, 0.6056], ["P", 0.5518, 0.8199, 0.5174], ["O", 0.5561, 0.2446, 0.7468], ["O", 0.0364, 0.731, 0.002], ["P", 0.4968, 0.9526, 0.0149], ["O", 0.8607, 0.4854, 0.8008], ["O", 0.9203, 0.4931, 0.5263], ["O", 0.8227, 0.5951, 0.6319], ["O", 0.7463, 0.5698, 0.4647], ["O", 0.8892, 0.2051, 0.6538], ["O", 0.0622, 0.2714, 0.3576], ["O", 0.0752, 0.4401, 0.4658], ["P", 0.6615, 0.2418, 0.7824], ["O", 0.4709, 0.7386, 0.5243], ["O", 0.4237, 0.0675, 0.7998], ["O", 0.9405, 0.3762, 0.2054], ["P", 0.2628, 0.7802, 0.1989], ["P", 0.1846, 0.138, 0.8225], ["P", 0.9075, 0.1199, 0.3837], ["O", 0.1804, 0.4095, 0.3283], ["O", 0.5585, 0.5695, 0.4787], ["O", 0.5878, 0.0593, 0.6121], ["O", 0.905, 0.8183, 0.6727], ["O", 0.8917, 0.2167, 0.3025], ["O", 0.1121, 0.6097, 0.1563], ["O", 0.6287, 0.1136, 0.1422], ["O", 0.2504, 0.8706, 0.8003], ["P", 0.7895, 0.3087, 0.8822]]}, "run_times": ["r²SCAN and HSE06 on the channel's crystal in our DFT code (8 atoms): 8 s on 16 vCPUs (Intel Xeon).", "melt, quench and vibrations of the glass with PET-MAD, 6 runs (112 atoms): 2,227 to 4,585 s each on 4 vCPUs (AMD EPYC).", "r²SCAN relaxation of the glass in our DFT code, 6 runs (112 atoms): 419 to 1,302 s each on 16 vCPUs (AMD EPYC, Intel Xeon).", "levels of the glass in our DFT code, once with HSE06 and twice with dielectric-dependent PBE0, 6 runs (112 atoms): 231 to 445 s each on 16 vCPUs (AMD EPYC, Intel Xeon).", "melt and quench of the insulator on the channel with PET-MAD, 10 runs (285 atoms): 599 to 1,990 s each on 16 vCPUs (AMD EPYC, Intel Xeon).", "r²SCAN relaxation of the stack in our DFT code, 10 runs (381 atoms): 326 to 867 s each on 16 vCPUs (AMD EPYC, Intel Xeon)."]}